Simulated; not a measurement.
{"formula": "RuAu5Zn6", "space_group": "Cmmm", "property": "relaxed structure and formation energy", "method": {"name": "r²SCAN", "program": "our DFT code", "known_error": "On alloys and other crystals with few anions or none in our tests, it missed measured formation enthalpies by 0.05 eV per atom and volumes by 1.5% on average. Its competing phases and elements may have used any of our builds. Put on one zero, their energies agreed within 0.13 meV per atom in nine of ten, but about one magnetic run in fifty ended in another state."}, "notes": ["A learned potential took the relaxation's first steps, and DFT finished it. No distortion of lower symmetry was looked for, except any that an order of spins or orbitals brings, so the crystal may be unstable against one.", "The values with spin–orbit coupling rest on a further run, with no atom moved. All the others leave it out. In our tests on six compounds, our DFT code and VASP differed by 0.01 eV per atom on average in the coupling's effect on the formation energy.", "The hull is built from a list of measured and predicted phases of these elements, in the same method. Most of those were relaxed by a learned potential and then loosely by DFT, which in a few left the potential's cell as it was.", "In our tests the cohesive energies of 22 transition metals missed by 0.4 eV per atom on average, and a compound carries its elements' errors in proportion.", "The states at the Fermi level are averaged over about 0.1 eV.", "A label such as Au1 counts that element's sites, in the structure's order.", "The formation energy is relative to hcp Ru, fcc Au and hcp Zn.", "Our list of phases has no other structure of this formula, so none was compared."], "values": {"formation_energy_eV_per_atom": -0.175, "energy_above_hull_meV_per_atom": 38, "cohesive_energy_eV_per_atom": 2.86, "band_gap_eV": 0.0, "states_at_fermi_level_per_eV_per_atom": 0.34, "unenhanced_sommerfeld_coefficient_mJ_per_K2_per_mol_of_atoms": 0.79, "density_g_per_cm3": 13.44, "volume_Å3_per_atom": 15.22, "magnetic_order": "none", "formation_energy_with_spin_orbit_eV_per_atom": -0.186, "band_gap_with_spin_orbit_eV": 0.0, "states_at_fermi_level_with_spin_orbit_per_eV_per_atom": 0.34, "dimensions_of_bonding": 3, "is_polar": false, "nearest_neighbours_Å": {"Ru–Zn": 2.64, "Au–Zn": 2.7}, "neighbours": {"Ru": "8 Zn (4 at 2.64 and 4 at 2.68 Å) and 4 Au at 2.91 Å [cuboctahedron]", "Au1": "8 Zn (4 at 2.70 and 4 at 2.78 Å) and 4 Au at 2.93 Å [cuboctahedron]", "Au2": "8 Zn (6 at 2.70 and 2 at 2.77 Å), 2 Au at 2.88 Å and 2 Ru at 2.91 Å [cuboctahedron]", "Au3": "8 Zn (4 at 2.76, 2 at 2.81 and 2 at 2.83 Å) and 4 Au (2 at 2.84 and 2 at 2.93 Å) [cuboctahedron]", "Zn1": "2 Ru at 2.68 Å, 6 Au (2 at 2.70, 2 at 2.78 and 2 at 2.83 Å) and 4 Zn at 2.84 Å [cuboctahedron]", "Zn2": "1 Ru at 2.64 Å, 7 Au at 2.70 to 2.81 Å and 4 Zn (2 at 2.84 and 2 at 3.03 Å) [cuboctahedron]"}, "lowest_mixture_of_other_formulas": [{"formula": "AuZn", "space_group": "P2_13", "share_of_atoms": 0.833, "formation_energy_eV_per_atom": -0.232, "structure_is_by_analogy": true}, {"formula": "RuZn3", "space_group": "I4/mmm", "share_of_atoms": 0.111, "formation_energy_eV_per_atom": -0.175, "structure_is_from": "the Materials Project"}, {"formula": "Ru", "share_of_atoms": 0.056}], "energy_above_that_mixture_meV_per_atom": 38}, "structure": {"cell": {"a": 4.085, "b": 12.354, "c": 7.236}, "sites": [["Ru", "2a", 0, 0, 0], ["Au", "2d", 0, 0, 0.5], ["Au", "4i", 0, 0.3322, 0], ["Au", "4j", 0, 0.3298, 0.5], ["Zn", "4l", 0, 0.5, 0.2389], ["Zn", "8n", 0, 0.1592, 0.2436]], "relaxed_in": "r²SCAN", "before_relaxation": {"source": "a calculated one from the Alexandria database", "space_group": "Cmmm", "cell": {"a": 4.142, "b": 12.586, "c": 7.271}, "sites": [["Ru", "2a", 0, 0, 0], ["Au", "2d", 0, 0, 0.5], ["Au", "4i", 0, 0.3323, 0], ["Au", "4j", 0, 0.3294, 0.5], ["Zn", "4l", 0, 0.5, 0.2402], ["Zn", "8n", 0, 0.1587, 0.2441]]}}, "notes_on_the_results": {"notes": ["The AuZn in the mixture lies 10 meV per atom below a measured form, which is in space group Pm-3m (COD 1510322).", "No lower state came from starting with parallel or opposed spins."]}, "run_times": {"relaxation_and_ground_state": ["The learned potential PET-MAD, first guess at the structure, which DFT may not use (12 atoms): 18 s on 4 vCPUs (AMD EPYC).", "Our DFT code, r²SCAN single point, 6 runs (12 atoms): from 12 s (192 k-points, light settings) to 37 s (192 k-points, spin-polarised, light settings) on 4 vCPUs, summing to 2.3 min.", "Our DFT code, r²SCAN single point, 4 runs (24 atoms, 96 k-points, spin-polarised, light settings): 22 to 29 s each on 16 vCPUs (AMD EPYC), summing to 1.7 min.", "Our DFT code, r²SCAN relaxation, 2 runs (12 atoms): 12 s (216 k-points, 6 steps) and 18 s (480 k-points, 5 steps) on 16 vCPUs (AMD EPYC).", "Our DFT code, r²SCAN single point with band energies (12 atoms, 240 k-points, bands at 208 k-points): 20 s on 16 vCPUs (Intel Xeon).", "Our DFT code, r²SCAN single point with density of states (12 atoms, 96 k-points, 768-point k-mesh for the density of states): 9 s on 16 vCPUs (AMD EPYC).", "Our DFT code, r²SCAN+SOC single point with density of states (12 atoms, 96 k-points, 768-point k-mesh for the density of states): 34 s on 16 vCPUs (AMD EPYC).", "Together these used 62 vCPU-minutes."]}}